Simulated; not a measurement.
{"formula": "Sr6La2Al5Ta3O24", "space_group": "R-3m", "property": "refractive index and optical absorption", "method": {"name": "r²SCAN by independent particles, moved to HSE06's gap, without excitons, local fields, phonons or spin–orbit coupling", "program": "dft", "known_error": "In our tests on 54 crystals with direct gaps over 1.2 eV, it missed the refractive index measured below the gap by 3% on average, while Abbe numbers were about a quarter too high, and absorption near the edge was often only half the measured."}, "notes": ["r²SCAN misplaces the f levels of La, so the transitions from or to them are unreliable.", "The onsets share the error of HSE06's gap. In our tests on 35 oxides of early transition metals to which it gave over 4 eV, HSE06's gap was always wider than the measured one, mostly an edge of absorption, by 1.0 eV on average.", "The remaining notes are on the crystal's structure and ground state.", "In a wide-gap oxide of Ti, V, Nb, Ta, Mo or W, the gap in r²SCAN is typically 0 to 15% below the measured edge of absorption, by our tests."], "caution": "Some of these results are doubtful; see the notes after them.", "structure": {"cell": {"a": 5.466, "c": 53.711}, "sites": [["Sr", "6c", 0, 0, 0.06], ["Sr", "6c", 0, 0, 0.1877], ["Sr", "6c", 0, 0, 0.437], ["La", "6c", 0, 0, 0.3145], ["Al", "3a", 0, 0, 0], ["Al", "6c", 0, 0, 0.1246], ["Al", "6c", 0, 0, 0.3737], ["Ta", "3b", 0, 0, 0.5], ["Ta", "6c", 0, 0, 0.2504], ["O", "18h", 0.1636, 0.8364, 0.1453], ["O", "18h", 0.1645, 0.8355, 0.6467], ["O", "18h", 0.1637, 0.8363, 0.8959], ["O", "18h", 0.1647, 0.8353, 0.3944]], "relaxed_in": "r²SCAN", "starting_structure": "a calculated one from the Materials Project"}, "values": {"refractive_index_at_long_wavelengths": 1.99, "electronic_permittivity": 3.96, "refractive_index_at_589_nm": 2.03, "refractive_index_at_589_nm_by_polarisation": {"across c": 2.02, "along c": 2.03}, "birefringence_at_long_wavelengths": 0.007, "birefringence_at_589_nm": 0.008, "abbe_number": 40, "onset_of_direct_absorption_at_1_per_μm_eV": 5.43, "onset_above_band_gap_eV": 0.39, "onset_of_direct_absorption_at_10_per_μm_eV": 5.91, "direct_absorption_at_589_nm_per_μm": 0, "efficiency_of_an_ideal_solar_cell_0.5_μm_thick_by_direct_absorption_percent": 0.0}, "ground_state": {"method": "r²SCAN", "program": "dft", "energy_above_hull_meV_per_atom": 9, "magnetic_order": "none"}, "notes_on_the_results": {"notes": ["Every transition is moved up by 1.01 eV, which makes the least direct gap 5.05 eV, as in HSE06. That is also its band gap. The calculated cell is nearly 4 copies of a smaller one, whose bands it folds together, so the least direct gap here may be an indirect gap of that smaller cell.", "The transition across r²SCAN's least direct gap, at Γ in this cell's folded zone, is forbidden or nearly so: its Kane energy 2|p|²/m is under 0.01 eV. The first transition at that point whose mean Kane energy is 1 eV or more lies 0.82 eV higher.", "Direct absorption that is under 1 per μm, but can still matter in a thick piece, begins at the least direct gap of 5.05 eV.", "Some polarisation reaches 1 per μm at 5.38 eV, and at 5.47 eV all of them do, a spread of 0.10 eV. By axis, it is first reached at 5.38 eV across c and 5.47 eV along c.", "Up to 12 eV, the mean ε₂, smoothed by 0.1 eV, has peaks of 6.2 at 6.8 eV and 4.6 at 10.1 eV.", "Spin–orbit coupling, which is left out, narrows the band gap by 0.09 eV, and may move the onsets by as much."]}, "run_times": {"this_property": ["HSE06 single point with band energies (40 atoms, 16 k-points, bands at 2 k-points): 44 s on 16 vCPUs (AMD EPYC).", "r²SCAN single point with independent-particle optics (40 atoms, 49 k-points, 315 bands, k·p interpolation between the k-points): 2.5 min on 4 vCPUs (AMD EPYC).", "r²SCAN single point with independent-particle optics (40 atoms, 49 k-points, 1 k-point for the optics, 133 empty bands): 38 s on 4 vCPUs (AMD EPYC).", "Together these used 24 vCPU-minutes."]}}